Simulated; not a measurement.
{"defect": "W in place of Ga", "passivant": "H", "place": "6.8 Å into the amorphous InGaZnO₄ from interface 1, amorphous InGaZnO₄ under amorphous SiO₂", "stack": "amorphous SiO₂ on amorphous InGaZnO₄ (model 2)", "series": ["H beside W on the Ga site of amorphous InGaZnO₄ in a stack of amorphous SiO₂ on amorphous InGaZnO₄ (model 2), by its depth at interface 1, amorphous InGaZnO₄ under amorphous SiO₂"], "model": "The clean cell has 245 atoms and is 11.0 × 11.0 Å in the plane. It repeats 14 Å of amorphous InGaZnO₄ and 13 Å of amorphous SiO₂, with no vacuum. The periodic stack has 14 Å of amorphous InGaZnO₄ and 13 Å of amorphous SiO₂, with two abrupt interfaces and no hydrogen. Both glasses were melted and quenched together, with walls to keep their cations from mixing, on the learned potential NEP89, and then annealed on the learned potential PET-MAD, while a restraint kept the layers from polarising along the normal. This one was chosen from 8 that r²SCAN relaxed, by their energies, gaps, built-in fields and odd coordinations. r²SCAN aged it by keeping whichever of 280 local disturbances lowered it, and relaxed its atoms and its period at a fixed area. It is one model of many possible local structures.", "method": "Plane-wave PAW DFT in our DFT code, with waves that fade out about a cutoff of 510 eV and end at 561, the one k-point (¼, ¼, ¼) and 0.01 eV of Gaussian smearing. The meta-GGA r²SCAN and the screened hybrid HSE06 each relaxed all the atoms, at a fixed lattice. The learned potential PET-MAD, which knows no charge, relaxed 42 starts of the bare defect and 132 with the passivant, and proposed their forms. Rough neutral single points, and then the relaxed states' orbitals, suggested which charges could be stable with the Fermi level between about -0.3 and 2.9 eV on HSE06's scale below. No charge past ±4 was tried, nor past ±2 in a cell that differs from the clean one only by an O atom or an added H. r²SCAN relaxed the likeliest forms, and any that were built by rule, with the charge +3, +2, +1 or 0 when bare and +4, +3 or +2 with the passivant. In each charge that the bare defect or the passivated one held, it also relaxed any new form among the lowest two that another learned potential found from those forms and 32 or more distortions. For the bare and the passivated defect that search had two rounds, whose starts and forms are counted together, repeats included. The second had more and other distortions, and handed up to twice as many forms to r²SCAN. Since the first binding energies suggested that the two cells had settled differently, each was then also started from the other's stable states, with the passivant taken out or put in as ions. In the end, in the model of the images, one Gaussian and its dipole were replaced, unless that gave a lower energy, by three Gaussian charges of either sign, at the defect's centre and 4 Å above and below it, which add up to its own and are fitted to the far atoms' potential. The forms were then ranked again. HSE06 relaxed the lowest of them, and further starts. Each charge's lowest state was then solved again with a free spin and a search for lower electronic states. A charge counts only if it stays at the defect, and its periodic images are removed by this study's own solution of Komsa and Pasquarello's model for layered dielectrics. The single points are only of the charges that HSE06 holds. So small a cell can't show a shallow level. A layer's band edges are calculated apart, in the same functional on a k-mesh, and lined up by the potential at its inner atoms. They are the bulk material's, and lack a thin layer's confinement, though a monolayer's are those of the lone sheet. A crystal's have r²SCAN's shift from spin–orbit coupling, which nothing else has, and a glass's lie in the tails of its bands. No energy has vibrations or temperature.", "known_errors": "Against 10 measured activation energies of H₂'s reaction with dangling bonds and of the H's loss, with zero-point terms, HSE06 was 0.35 eV off on average (16% of their size). That missed our marks, but beat predicting no change between like cases. The others' mean misses were: HISS 0.36 eV (17%), r²SCAN 0.39 eV (18%). At the Si and Ge of a channel, its barriers counted from H₂ in the gas were on average 0.33 eV too low (21%), and its energies to free an H atom 0.48 eV too high (18%). Some of the measured barriers count from H₂ dissolved in the oxide, which could move that first error by 0.1 eV (6%) either way. Those are all in Si, SiGe, SiC or SiO₂, and no other material's, passivant's or step's energy was checked. r²SCAN's anharmonic X–H stretches were on average 2.6% from 12 measured ones, some of them on free surfaces. That failed our check, as it did no better between like cases than predicting no change. Against 10 measured levels of dangling bonds at Si and SiC under SiO₂, HSE06 was 0.58 eV off on average (28% of the gap). That failed our check, as it did no better between like cases than predicting no change. On Si its +1/0 levels were on average 0.31 eV too low (28%), and its 0/−1 levels 0.13 eV too high (12%). On SiC those of a C adatom over a second-layer C, which may not be the measured centre, were 2.01 eV too high (62%). Against 46 measured levels of main-group defects in bulk crystals, placed in the middle of such stacks' channels, HSE06 gave a value for 43, and was 0.13 eV off on average (7% of the gap). That missed our marks, but beat predicting no change between like cases. Against 24 measured levels of transition metals placed likewise, HSE06 was 0.18 eV off on average (13% of the gap). That passed our check. Against 9 measured levels in insulators, which are less surely assigned, HSE06 gave a value for 7, and was 0.54 eV off on average (8% of the insulator's calculated gap), mostly too low. That missed our marks, but beat predicting no change between like cases. Against 36 measured valence offsets at insulators, HSE06 was 0.73 eV off on average (36% of their size), mostly too low. That missed our marks, but beat predicting no change between like cases. HSE06's isotropic hyperfine couplings were a median of 22% from 9 measured ones. That missed our marks, but beat predicting no change between like cases. This stack's HSE06 barrier for holes from amorphous InGaZnO₄ into amorphous SiO₂, as a mean over its interfaces, is 0.48 eV (30%) under one laboratory's measurement. A 4×4 k-mesh moved r²SCAN's formation energies of seven defects by up to 0.03 eV (about 1%) in a stack on Si that is 12 Å wide, and a Si vacancy's by 0.18 eV (about 5%) in one of 11 Å. The search for forms had one round unless the method says two, and it can miss a lower one, above all in a glass. After one round, a harder search put some charge over 0.1 eV lower in r²SCAN in 18 of 70 random defects, by 0.55 eV on average (19% of those formation energies) and up to 1.3. After two, a third round did so in 8 of 50 others, by 0.47 eV on average (23% of those formation energies) and up to 1.0. A state with fewer than two unpaired electrons had our DFT code's light search for lower electronic states, and its standard one lowered none of 180 such states. In 139 defects, VASP's r²SCAN levels on the same structures differed by 0.02 eV on average (0.8% of the first layer's HSE06 gap). In 73 cases drawn at random, a wider search from another seed found a passivated form over 0.1 eV lower in r²SCAN for 21, by up to 3.44 eV (74% of its binding energy). In 69 cases, VASP's r²SCAN binding energy on the same structures differed by 0.03 eV on average (0.5%).", "notes": ["This site's other passivants may count from the higher form, so their energies needn't compare with these.", "The lone interstitial: In HSE06's charge +1 it brings the new bonds Ga7–O228, Zn46–O88, Zn48–O63 and O111–H246.", "Bare: In HSE06 these atoms have left their sites in the clean stack, by up to 1.9 Å: in charge +3, O73 and O84. The energies and levels of such a charge include that rearrangement.", "Bare: In HSE06's charge +3 the stack has rebonded well beyond the defect, and an atom over 5 Å away has moved by over 1 Å. Its energy and levels include that rearrangement.", "Bare: None of the other charges that were tried gave HSE06 a deep level in that range. This cell can't show a shallow level.", "With the passivant: In HSE06 these atoms have left their sites in the clean stack, by up to 2.3 Å: in charge +4, O73 and O84. The energies and levels of such a charge include that rearrangement.", "With the passivant: In HSE06's charge +4 the stack has rebonded well beyond the defect, and an atom over 5 Å away has moved by over 1 Å. Its energy and levels include that rearrangement.", "With the passivant: In HSE06 the far atoms' potential fits the model of charge +4 poorly, so its correction is less sure.", "With the passivant: None of the other charges that were tried gave HSE06 a deep level in that range. This cell can't show a shallow level."], "conventions": "Edges, levels and orbitals count from each functional's own valence edge of amorphous InGaZnO₄, where that layer comes nearest to the bare defect, though a lone interstitial inside that layer counts from the edge at its own place. A built-in field makes that edge vary with depth, which moves any energy that changes the charge. A binding energy is what it takes to remove the passivant, and a reaction energy is negative where passivation gives energy off. An energy at an edge or at mid-gap has the Fermi level there in amorphous InGaZnO₄, and each defect in its lowest held charge. Atoms keep their numbers in the clean stack, added ones follow those, and z runs across the layers. Each near atom is at its periodic image nearest the defect, so a bond may cross the cell's edge. An IAO charge is an atom's charge in our DFT code's intrinsic atomic orbitals.", "band_edges_eV": {"HSE06": {"amorphous InGaZnO₄": {"valence": 0.0, "conduction": 2.62}, "amorphous SiO₂": {"valence": -1.44, "conduction": 6.03}}, "HISS": {"amorphous InGaZnO₄": {"valence": 0.0, "conduction": 3.55}, "amorphous SiO₂": {"valence": -1.61, "conduction": 6.93}}, "TASK": {"amorphous InGaZnO₄": {"valence": 0.0, "conduction": 2.47}, "amorphous SiO₂": {"valence": -1.69, "conduction": 6.81}}, "r²SCAN": {"amorphous InGaZnO₄": {"valence": 0.0, "conduction": 1.51}, "amorphous SiO₂": {"valence": -1.44, "conduction": 4.93}}}, "binding_energy_eV": {"against a free H atom": {"at the valence edge": {"HSE06": 4.8, "HISS": 5.3, "r²SCAN": 3.92}, "at mid-gap": {"HSE06": 3.49, "HISS": 3.53, "r²SCAN": 3.16}, "at the conduction edge": {"HSE06": 2.17, "HISS": 1.75, "r²SCAN": 2.41}}, "against interstitial H, as found at one place 5.0 Å into the amorphous InGaZnO₄": {"at the valence edge, where HSE06 gives that the charge +1": {"HSE06": -0.39, "r²SCAN": -0.42}, "at mid-gap, where HSE06 gives that the charge +1": {"HSE06": -0.39, "r²SCAN": -0.42}, "at the conduction edge, where HSE06 gives that the charge +1": {"HSE06": -0.39, "r²SCAN": -0.42}}}, "reaction_energy_at_mid-gap_eV": {"exchanging atoms with H₂ molecules": {"HSE06": -1.22, "HISS": -1.26, "r²SCAN": -0.83}}, "effect on the gap of amorphous InGaZnO₄": {"bare, it has the charge +3 across the gap, as a fixed charge or an ionised donor; with the passivant, it has the charge +4 across the gap, as a fixed charge or an ionised donor": ["HSE06", "HISS", "r²SCAN"]}, "lowest_held_charges_as_the_Fermi_level_rises_through_that_gap": {"bare": {"HSE06": ["+3"], "HISS": ["+3"], "TASK": ["+3"], "r²SCAN": ["+3"]}, "passivated": {"HSE06": ["+4"], "HISS": ["+4"], "r²SCAN": ["+4"]}}, "charge_transition_levels_eV": {"bare": "No deep level was found.", "passivated": "No deep level was found."}, "agreement_of_the_functionals": {"spread_of_the_binding_energy_at_mid-gap": "0.37 eV, or 11% of HSE06's binding energy", "all_give_the_reaction_with_the_elements_one_sign": true, "all_give_one_effect_on_the_gap": true}, "bare_at_mid-gap_in_HSE06": [{"charge": "+3", "net_spin_moment_mu_B": 0, "atoms": [{"atom": "W246", "bonds_angstrom": {"O80": 1.749, "O73": 1.847, "O88": 1.851, "O214": 1.91, "O110": 1.922}, "iao_charge": 1.98}, {"atom": "Ga2", "bonds_angstrom": {"O68": 1.839, "O84": 1.846, "O227": 1.889, "O225": 1.896}, "bond_angles_degrees": [97.1, 99.4, 99.4, 113.8, 117.1, 127.2], "iao_charge": 1.05, "iao_charge_in_the_clean_stack": 1.02}, {"atom": "O73", "bonds_angstrom": {"W246": 1.847, "In25": 2.157}, "bond_angles_degrees": [123.9], "iao_charge": -0.75, "iao_charge_in_the_clean_stack": -0.91}, {"atom": "O231", "bonds_angstrom": {"Ga10": 1.894, "In21": 2.063, "In39": 2.098}, "bond_angles_degrees": [101.6, 119.1, 139.3], "iao_charge": -0.84, "iao_charge_in_the_clean_stack": -0.78}, {"atom": "Ga9", "bonds_angstrom": {"O121": 1.845, "O81": 1.851, "O83": 1.854, "O189": 1.872}, "bond_angles_degrees": [91.3, 99.1, 103.1, 103.5, 119.9, 135.2], "iao_charge": 1.04, "iao_charge_in_the_clean_stack": 1.05}, {"atom": "O103", "bonds_angstrom": {"Si166": 1.625, "Zn50": 1.984, "Zn47": 2.151}, "bond_angles_degrees": [107.3, 113.8, 128.6], "iao_charge": -1.09, "iao_charge_in_the_clean_stack": -1.0}, {"atom": "Ga12", "bonds_angstrom": {"O77": 1.835, "O122": 1.837, "O86": 1.843, "O127": 1.867}, "bond_angles_degrees": [96.0, 101.4, 103.5, 109.3, 120.0, 128.3], "iao_charge": 1.07, "iao_charge_in_the_clean_stack": 1.05}, {"atom": "O80", "bonds_angstrom": {"W246": 1.749, "Ga3": 2.017}, "bond_angles_degrees": [129.2], "iao_charge": -0.62, "iao_charge_in_the_clean_stack": -0.8}], "new_bonds_angstrom": {"Ga2–O227": 1.89, "In24–O212": 2.32, "In25–O84": 2.21, "In26–O236": 2.27, "In29–O98": 2.39, "In35–O69": 2.37, "In40–O78": 2.14, "Zn47–O103": 2.15, "Zn53–O92": 1.98, "Zn53–O139": 2.01, "Zn59–O77": 2.0, "O73–W246": 1.85, "O80–W246": 1.75, "O88–W246": 1.85, "O110–W246": 1.92, "O214–W246": 1.91}, "broken_bonds_angstrom": {"Ga2–O73": 3.34, "Ga2–O231": 3.08, "Ga9–O103": 2.52, "Ga12–O80": 2.8, "In24–O77": 3.35, "In25–O110": 3.27, "In38–O84": 3.63, "In39–O84": 3.63, "In40–O214": 3.33, "Zn42–O236": 3.24, "Zn50–O135": 2.58, "Zn53–O68": 2.98, "Zn53–O73": 4.72, "Zn54–O228": 2.75, "Zn59–O86": 3.16}, "largest_move_of_a_host_atom_angstrom": {"within 5 Å": 1.94, "beyond": 1.09}, "localised_orbitals": [{"eV": 3.85, "spin": "both", "filling": 0.0, "share_on_the_near_atoms": 0.56, "largest_shares": {"W246": 0.31, "O73": 0.06}}, {"eV": 4.66, "spin": "both", "filling": 0.0, "share_on_the_near_atoms": 0.45, "largest_shares": {"W246": 0.23, "O80": 0.07, "O88": 0.04}}], "included_correction_for_periodic_images_eV": 0.22}], "passivated_in_HSE06": [{"charge": "+4", "net_spin_moment_mu_B": 0, "atoms": [{"atom": "W246", "bonds_angstrom": {"O80": 1.744, "O110": 1.869, "O88": 1.872, "O214": 1.877, "O73": 1.918, "O208": 2.605}, "iao_charge": 2.0}, {"atom": "H247", "bonds_angstrom": {"O215": 0.996}, "iao_charge": 0.37}, {"atom": "Ga2", "bonds_angstrom": {"O68": 1.838, "O84": 1.859, "O227": 1.866, "O225": 1.908}, "bond_angles_degrees": [99.2, 100.3, 100.4, 115.1, 115.8, 124.0], "iao_charge": 1.05, "iao_charge_in_the_clean_stack": 1.02}, {"atom": "O73", "bonds_angstrom": {"W246": 1.918, "Ga4": 2.011, "In25": 2.189}, "bond_angles_degrees": [98.9, 100.7, 124.6], "iao_charge": -0.78, "iao_charge_in_the_clean_stack": -0.91}, {"atom": "O231", "bonds_angstrom": {"Ga10": 1.883, "In21": 2.065, "In39": 2.1}, "bond_angles_degrees": [101.7, 119.5, 138.8], "iao_charge": -0.83, "iao_charge_in_the_clean_stack": -0.78}, {"atom": "Ga4", "bonds_angstrom": {"O245": 1.859, "O187": 1.905, "O208": 1.938, "O239": 1.963, "O73": 2.011}, "iao_charge": 1.06, "iao_charge_in_the_clean_stack": 1.06}, {"atom": "O110", "bonds_angstrom": {"W246": 1.869, "Ga11": 1.873}, "bond_angles_degrees": [122.8], "iao_charge": -0.75, "iao_charge_in_the_clean_stack": -0.76}, {"atom": "Ga9", "bonds_angstrom": {"O83": 1.839, "O81": 1.842, "O121": 1.852, "O189": 1.911}, "bond_angles_degrees": [91.3, 96.1, 99.9, 103.1, 120.9, 138.9], "iao_charge": 1.04, "iao_charge_in_the_clean_stack": 1.05}], "new_bonds_angstrom": {"Ga2–O227": 1.87, "Ga4–O73": 2.01, "In24–O212": 2.25, "In25–O84": 2.18, "In26–O236": 2.26, "In29–O98": 2.45, "In30–O111": 2.2, "In35–O69": 2.32, "In40–O78": 2.11, "Zn47–O103": 2.15, "Zn48–O63": 2.12, "Zn53–O92": 1.97, "Zn53–O139": 1.99, "Zn59–O77": 2.03, "Zn59–O89": 2.25, "O73–W246": 1.92, "O80–W246": 1.74, "O88–W246": 1.87, "O110–W246": 1.87, "O208–W246": 2.6, "O214–W246": 1.88, "O215–H247": 1.0}, "broken_bonds_angstrom": {"Ga2–O73": 3.75, "Ga2–O231": 3.11, "Ga4–O110": 2.49, "Ga9–O103": 2.41, "Ga12–O80": 2.94, "In24–O77": 3.42, "In25–O110": 3.63, "In30–O215": 3.48, "In32–O107": 3.03, "In35–O227": 2.75, "In38–O84": 3.76, "In39–O84": 3.7, "In40–O214": 3.44, "Zn42–O236": 3.41, "Zn45–O63": 3.15, "Zn48–O105": 3.03, "Zn48–O111": 2.9, "Zn53–O68": 2.98, "Zn53–O73": 5.01, "Zn54–O228": 3.01, "Zn59–O86": 3.43}, "largest_move_of_a_host_atom_angstrom": {"within 5 Å": 2.33, "beyond": 1.34}, "localised_orbitals": [{"eV": 3.69, "spin": "both", "filling": 0.0, "share_on_the_near_atoms": 0.67, "largest_shares": {"W246": 0.38, "O110": 0.06}}, {"eV": 4.14, "spin": "both", "filling": 0.0, "share_on_the_near_atoms": 0.53, "largest_shares": {"W246": 0.28, "O80": 0.07, "O214": 0.05}}, {"eV": 4.43, "spin": "both", "filling": 0.0, "share_on_the_near_atoms": 0.65, "largest_shares": {"W246": 0.35, "O80": 0.1, "O88": 0.06, "O110": 0.05}}], "included_correction_for_periodic_images_eV": 0.77, "near_atoms_angstrom": {"O214": [1.21, 0.9, 0.45], "O215": [-1.46, -0.54, 0.85], "W246": [1.92, -0.34, -0.77], "H247": [-1.92, 0.34, 0.77], "O80": [1.15, -1.81, -0.22], "O88": [0.72, 0.37, -2.02], "Zn57": [0.3, 2.17, -0.76], "Zn55": [-1.83, -1.6, -0.65], "In40": [-0.72, -0.8, 2.73], "O179": [-2.37, -0.24, -2.14], "O105": [-2.88, 1.67, 0.61], "O110": [3.52, -0.39, 0.19], "O73": [2.96, -1.0, -2.23], "In27": [-3.17, 1.75, -1.53], "O82": [-1.73, 0.93, 3.52], "O208": [3.5, 1.63, -1.42], "In32": [-2.55, 2.55, 2.51], "Ga11": [4.0, -1.82, 1.3], "In30": [-4.74, 0.61, 1.05], "Ga4": [4.6, 0.14, -1.99], "O245": [-4.91, 0.65, -1.01], "O225": [0.16, -1.66, -4.8], "Ga10": [-1.6, -4.18, -2.85], "In25": [3.87, -3.0, -2.31], "O187": [4.59, 0.81, -3.77], "O84": [2.65, -3.71, -3.97], "Ga2": [1.63, -2.81, -5.23], "O239": [5.45, -1.47, -2.73], "In21": [-1.62, -2.78, -5.58], "O231": [-0.94, -4.46, -4.59], "O227": [2.57, -1.71, -6.41], "O121": [-3.4, 1.8, -6.32], "In39": [0.17, 5.1, -5.65], "O68": [1.22, -4.19, -6.37], "O81": [5.07, -0.18, -6.43], "O189": [4.89, 2.72, -5.99], "Ga9": [-5.1, 1.39, -6.92], "O83": [4.92, 1.46, -8.48]}}], "hydrogen's_vibrations_in_r²SCAN": {"charge": "+4", "stretches_with_only_that_bond's_atoms_moving_per_cm": [{"bond": "O215–H247", "length_angstrom": 1.003, "with_H": {"harmonic": 2931, "anharmonic_fundamental": 2427}, "with_D": {"harmonic": 2134, "anharmonic_fundamental": 1881}}], "harmonic_modes_of_its_H_with_all_other_atoms_held_per_cm": [859, 1255, 2834], "their_zero_point_energy_eV": {"H": 0.307, "D": 0.217}}, "higher_forms_with_the_passivant": {"charge +4": {"r²SCAN": [{"eV_higher": 0.25, "net_spin_moment_mu_B": 0, "new_bonds_angstrom": {"Ga2–O227": 1.89, "Ga4–O73": 2.05, "In24–O212": 2.26, "In25–O84": 2.2, "In26–O236": 2.26, "In29–O98": 2.47, "In30–O111": 2.19, "In35–O69": 2.45, "In40–O78": 2.1, "Zn47–O103": 2.24, "Zn48–O63": 2.13, "Zn53–O92": 1.98, "Zn53–O139": 2.0, "Zn59–O77": 2.05, "Zn59–O89": 2.22, "O73–W246": 1.91, "O80–W246": 1.75, "O88–W246": 1.88, "O110–W246": 1.88, "O208–W246": 2.53, "O214–W246": 1.93, "O215–H247": 0.98}, "broken_bonds_angstrom": {"Ga2–O73": 3.66, "Ga2–O231": 3.07, "Ga4–O110": 2.44, "Ga12–O80": 2.91, "In24–O77": 3.4, "In25–O110": 3.59, "In30–O215": 3.66, "In32–O107": 3.05, "In37–O139": 2.84, "In38–O84": 3.66, "In39–O84": 3.68, "In40–O214": 3.41, "Zn42–O236": 3.34, "Zn45–O63": 3.0, "Zn48–O111": 2.82, "Zn53–O68": 2.85, "Zn53–O73": 4.91, "Zn54–O228": 3.02, "Zn59–O86": 3.38}}, {"eV_higher": 0.8, "net_spin_moment_mu_B": 0, "new_bonds_angstrom": {"In24–O212": 2.34, "In25–O84": 2.25, "In29–O98": 2.38, "In40–O78": 2.15, "Zn53–O92": 2.08, "Zn53–O139": 2.11, "Zn59–O77": 2.03, "O73–W246": 1.9, "O80–W246": 1.76, "O88–W246": 1.88, "O110–W246": 1.91, "O188–H247": 0.98, "O214–W246": 1.89}, "broken_bonds_angstrom": {"Ga2–O73": 3.39, "Ga8–O188": 3.29, "Ga12–O80": 2.67, "In24–O77": 3.3, "In25–O110": 3.16, "In37–O139": 2.78, "In38–O84": 3.13, "In39–O84": 3.65, "In40–O214": 3.22, "Zn50–O135": 2.54, "Zn53–O68": 2.53, "Zn53–O73": 4.78, "Zn54–O188": 2.87, "Zn57–O85": 2.45, "Zn59–O86": 2.94}}, {"eV_higher": 0.85, "net_spin_moment_mu_B": 0, "new_bonds_angstrom": {"Ga2–O227": 1.89, "In24–O212": 2.36, "In25–O84": 2.25, "In26–O236": 2.26, "In29–O98": 2.36, "In35–O69": 2.39, "In40–O78": 2.14, "Zn47–O103": 2.16, "Zn53–O92": 1.97, "Zn53–O139": 2.01, "Zn59–O77": 2.05, "O73–W246": 2.11, "O73–H247": 0.96, "O80–W246": 1.75, "O88–W246": 1.83, "O110–W246": 1.9, "O208–W246": 2.53, "O214–W246": 1.83}, "broken_bonds_angstrom": {"Ga2–O73": 3.43, "Ga2–O231": 3.04, "Ga9–O103": 2.43, "Ga12–O80": 2.83, "In24–O77": 3.35, "In25–O110": 3.16, "In37–O139": 2.8, "In38–O84": 3.56, "In39–O84": 3.66, "In40–O214": 3.26, "Zn42–O236": 3.27, "Zn50–O135": 2.56, "Zn53–O68": 2.93, "Zn53–O73": 4.7, "Zn54–O228": 2.88, "Zn59–O86": 3.13, "Zn59–O109": 2.68}}, {"eV_higher": 1.05, "net_spin_moment_mu_B": 0, "new_bonds_angstrom": {"In24–O212": 2.37, "In25–O84": 2.26, "In26–O236": 2.26, "In29–O98": 2.36, "In40–O78": 2.14, "Zn53–O92": 2.1, "Zn53–O139": 2.17, "Zn59–O77": 2.05, "O73–W246": 2.12, "O73–H247": 0.96, "O80–W246": 1.75, "O88–W246": 1.83, "O110–W246": 1.9, "O208–W246": 2.51, "O214–W246": 1.83}, "broken_bonds_angstrom": {"Ga2–O73": 3.46, "Ga12–O80": 2.82, "In24–O77": 3.32, "In25–O110": 3.15, "In38–O84": 3.3, "In39–O84": 3.61, "In40–O214": 3.28, "Zn42–O236": 3.16, "Zn50–O135": 2.5, "Zn53–O68": 2.42, "Zn53–O73": 4.53, "Zn54–O228": 2.81, "Zn59–O86": 3.04}}, {"eV_higher": 1.1, "net_spin_moment_mu_B": 0, "new_bonds_angstrom": {"In24–O212": 2.37, "In25–O84": 2.25, "In26–O236": 2.24, "In29–O98": 2.38, "In40–O78": 2.1, "Zn53–O92": 2.1, "Zn53–O139": 2.16, "Zn59–O77": 2.04, "O73–W246": 1.79, "O80–W246": 1.75, "O88–W246": 1.85, "O110–W246": 1.89, "O208–W246": 2.54, "O214–W246": 2.25, "O214–H247": 0.98}, "broken_bonds_angstrom": {"Ga2–O73": 3.22, "Ga12–O80": 2.91, "In24–O77": 3.31, "In25–O110": 3.28, "In38–O84": 3.16, "In39–O84": 3.55, "In40–O214": 3.24, "Zn42–O236": 3.17, "Zn45–O63": 2.65, "Zn50–O135": 2.53, "Zn53–O68": 2.41, "Zn53–O73": 4.47, "Zn54–O228": 2.91, "Zn59–O86": 3.03}}, {"eV_higher": 1.2, "net_spin_moment_mu_B": 0, "new_bonds_angstrom": {"In26–O236": 2.26, "In29–O98": 2.38, "In40–O78": 2.14, "Zn59–O77": 2.02, "O80–W246": 1.76, "O88–W246": 1.75, "O105–H247": 1.0, "O110–W246": 1.9, "O208–W246": 2.32, "O214–W246": 1.82}, "broken_bonds_angstrom": {"Ga8–O238": 3.34, "Ga12–O80": 2.78, "Ga15–O191": 2.54, "In24–O77": 3.4, "In25–O110": 2.76, "In27–O105": 2.65, "In40–O214": 3.34, "Zn42–O236": 2.83, "Zn54–O228": 3.03, "Zn57–O88": 3.01, "Zn59–O86": 3.02}}, {"eV_higher": 1.34, "net_spin_moment_mu_B": 0, "new_bonds_angstrom": {"Ga2–O227": 1.9, "In24–O212": 2.31, "In25–O84": 2.23, "In26–O236": 2.27, "In29–O98": 2.37, "In35–O69": 2.4, "In40–O78": 2.14, "Zn47–O103": 2.2, "Zn53–O92": 1.97, "Zn53–O139": 2.01, "Zn59–O77": 2.05, "O73–W246": 1.85, "O80–W246": 1.75, "O88–W246": 2.07, "O88–H247": 0.99, "O110–W246": 1.83, "O208–W246": 2.6, "O214–W246": 1.89}, "broken_bonds_angstrom": {"Ga2–O73": 3.39, "Ga2–O231": 3.09, "Ga9–O103": 2.38, "Ga12–O80": 2.8, "In24–O77": 3.36, "In25–O110": 3.28, "In37–O139": 2.81, "In38–O84": 3.57, "In39–O84": 3.65, "In40–O214": 3.38, "Zn42–O236": 3.27, "Zn50–O135": 2.52, "Zn53–O68": 2.88, "Zn53–O73": 4.77, "Zn54–O228": 2.91, "Zn59–O86": 3.17, "Zn59–O109": 2.66}}, {"eV_higher": 1.61, "net_spin_moment_mu_B": 0, "new_bonds_angstrom": {"In24–O212": 2.32, "In25–O84": 2.23, "In26–O236": 2.24, "In29–O98": 2.37, "In40–O78": 2.12, "Zn53–O92": 2.11, "Zn53–O139": 2.17, "Zn59–O77": 2.04, "O73–W246": 1.84, "O80–W246": 2.0, "O80–H247": 0.96, "O88–W246": 1.85, "O110–W246": 1.96, "O208–W246": 2.05, "O214–W246": 1.91}, "broken_bonds_angstrom": {"Ga2–O73": 3.42, "Ga12–O80": 2.92, "In24–O77": 3.32, "In25–O110": 3.3, "In38–O84": 3.28, "In39–O84": 3.58, "In40–O214": 3.28, "Zn42–O236": 3.24, "Zn45–O63": 2.6, "Zn53–O68": 2.4, "Zn53–O73": 4.63, "Zn54–O228": 2.99, "Zn59–O86": 3.03}}, {"eV_higher": 2.47, "net_spin_moment_mu_B": 0, "new_bonds_angstrom": {"In26–O236": 2.27, "In29–O98": 2.43, "In40–O78": 2.14, "Zn53–O92": 2.21, "Zn59–O131": 2.19, "Zn60–O66": 2.18, "O80–W246": 2.01, "O80–H247": 0.97, "O88–W246": 1.74, "O110–W246": 1.91, "O208–W246": 1.91, "O214–W246": 1.8}, "broken_bonds_angstrom": {"Ga3–O80": 2.35, "Ga8–O238": 2.49, "Ga12–O80": 2.64, "In40–O214": 3.36, "Zn42–O236": 3.04, "Zn45–O63": 2.69, "Zn53–O73": 3.3, "Zn54–O228": 3.18, "Zn57–O88": 2.93}}, {"eV_higher": 2.73, "net_spin_moment_mu_B": 0, "new_bonds_angstrom": {"Ga7–O228": 2.29, "In26–O236": 2.24, "In29–O98": 2.41, "In40–O78": 2.12, "Zn48–O63": 2.27, "Zn59–O89": 2.13, "Zn59–O131": 2.08, "Zn60–O66": 2.15, "O80–W246": 1.76, "O88–W246": 1.74, "O110–W246": 1.91, "O208–W246": 2.0, "O214–W246": 2.01, "O214–H247": 1.0}, "broken_bonds_angstrom": {"Ga3–O80": 2.37, "Ga4–O208": 2.39, "Ga8–O238": 2.71, "Ga12–O80": 2.78, "In40–O214": 3.3, "Zn42–O236": 3.02, "Zn45–O63": 2.79, "Zn52–O214": 2.56, "Zn54–O228": 3.32, "Zn57–O88": 3.18, "Zn59–O86": 3.2, "Zn59–O109": 2.91}}]}}, "charges_tried_and_not_held_with_the_passivant": {"HSE06": {"+3": "an electron lay in the stack's own empty states, wholly or in part"}, "r²SCAN": {"+2": "an electron lay in the stack's own empty states, wholly or in part"}}, "run_times": ["r²SCAN relaxation in our DFT code, 58 runs (245 to 246 atoms): 64 to 735 s each on 16 vCPUs (AMD EPYC, Intel Xeon).", "search of the defect's forms with the learned potential PET-MAD, 6 runs (245 to 246 atoms): 207 to 774 s each on 16 vCPUs (AMD EPYC, Intel Xeon).", "r²SCAN single point with a search for lower states in our DFT code, 8 runs (245 to 246 atoms): 119 to 464 s each on 16 vCPUs (AMD EPYC, Intel Xeon).", "r²SCAN rough single points on the proposed forms in our DFT code, 16 runs (245 to 246 atoms): 32 to 267 s each on 16 vCPUs (AMD EPYC, Intel Xeon).", "relaxations with a learned potential, and not DFT, 11 runs (245 to 246 atoms): 7 to 18 s each on one shared H100.", "HSE06 relaxation in our DFT code (245 atoms): 499 s on 16 vCPUs (AMD EPYC).", "HSE06 single point with a search for lower states in our DFT code, 5 runs (245 to 246 atoms): 34 to 42 s each on one H200.", "HSE06 relaxation in our DFT code, 9 runs (245 to 246 atoms): 17 to 92 s each on one H200.", "r²SCAN relaxation in our DFT code, 4 runs (245 to 246 atoms): 14 to 39 s each on one H100.", "r²SCAN single point with a search for lower states in our DFT code (245 atoms): 20 s on one H100.", "HSE06 relaxation in our DFT code (245 atoms): 24 s on one H100.", "HSE06 single point with a search for lower states in our DFT code (245 atoms): 44 s on one H100.", "HISS single point with a search for lower states in our DFT code (245 atoms): 79 s on one H100.", "HISS single point with a search for lower states in our DFT code, 2 runs (245 to 246 atoms): 54 to 61 s each on one H200.", "TASK single point with a search for lower states in our DFT code (245 atoms): 16 s on one H100.", "TASK single point with a search for lower states in our DFT code (245 atoms): 170 s on 16 vCPUs (AMD EPYC).", "r²SCAN displacements of hydrogen in our DFT code (246 atoms): 549 s on 16 vCPUs (Intel Xeon)."]}